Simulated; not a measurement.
{"formula": "Y3Mg3C", "space_group": "Fd-3m", "property": "relaxed structure and formation energy", "method": {"name": "r²SCAN", "program": "dft", "known_error": "On alloys and other crystals with few anions or none in our tests, it missed measured formation enthalpies by 0.05 eV per atom and volumes by 1.5% on average. Its competing phases and elements may have used any of our builds. Put on one zero, their energies agreed within 0.13 meV per atom in nine of ten, but about one magnetic run in fifty ended in another state."}, "notes": ["A learned potential took the relaxation's first steps, and DFT finished it. No distortion of lower symmetry was looked for, except any that an order of spins or orbitals brings, so the crystal may be unstable against one.", "The hull is built from a list of measured and predicted phases of these elements, in the same method. Most of those were relaxed by a learned potential and then loosely by DFT, which in a few left the potential's cell as it was.", "In our tests the cohesive energies of 22 transition metals missed by 0.4 eV per atom on average, and a compound carries its elements' errors in proportion.", "The states at the Fermi level are averaged over about 0.1 eV.", "A label such as Mg1 counts that element's sites, in the structure's order.", "The formation energy is relative to hcp Y (ferromagnetic in r²SCAN, unlike the real metal; the moments lower that metal by about 40 meV per Y atom), hcp Mg and graphite.", "Our list of phases has no other structure of this formula, so none was compared."], "values": {"formation_energy_eV_per_atom": -0.223, "energy_above_hull_meV_per_atom": 12, "cohesive_energy_eV_per_atom": 3.81, "band_gap_eV": 0.0, "states_at_fermi_level_per_eV_per_atom": 0.84, "unenhanced_sommerfeld_coefficient_mJ_per_K2_per_mol_of_atoms": 1.98, "density_g_per_cm3": 3.58, "volume_Å3_per_atom": 23.28, "magnetic_order": "none", "dimensions_of_bonding": 3, "is_polar": false, "nearest_neighbours_Å": {"Y–C": 2.57, "Mg–Mg": 2.95}, "neighbours": {"Y": "2 C at 2.57 Å (142° apart), 6 Mg (2 at 3.33, 2 at 3.57 and 2 at 3.59 Å) and 8 Y (4 at 3.61 and 4 at 3.66 Å)", "Mg1": "6 Mg at 2.95 Å and 6 Y at 3.57 Å [icosahedron]", "Mg2": "6 Mg (3 at 2.95 and 3 at 3.09 Å) and 6 Y (3 at 3.33 and 3 at 3.59 Å) [icosahedron]", "C": "6 Y at 2.57 Å [CY₆ octahedron]"}, "lowest_mixture_of_other_formulas": [{"formula": "Y2C", "space_group": "R-3m", "share_of_atoms": 0.4, "formation_energy_eV_per_atom": -0.418, "structure_is_from": "the Materials Project"}, {"formula": "YMg2", "space_group": "P6_3/mmc", "share_of_atoms": 0.314, "formation_energy_eV_per_atom": -0.108, "structure_is_from": "the Materials Project"}, {"formula": "Y6Mg23C", "space_group": "Fm-3m", "share_of_atoms": 0.286, "formation_energy_eV_per_atom": -0.118, "structure_is_by_analogy": true}], "energy_above_that_mixture_meV_per_atom": 12}, "structure": {"origin_choice": 2, "cell": {"a": 13.763}, "sites": [["Y", "48f", 0.4396, 0.125, 0.125], ["Mg", "16c", 0, 0, 0], ["Mg", "32e", 0.2043, 0.2043, 0.2043], ["C", "16d", 0.5, 0.5, 0.5]], "relaxed_in": "r²SCAN", "before_relaxation": {"source": "a calculated one from the Alexandria database", "space_group": "Fd-3m", "origin_choice": 2, "cell": {"a": 13.774}, "sites": [["Y", "48f", 0.4403, 0.125, 0.125], ["Mg", "16c", 0, 0, 0], ["Mg", "32e", 0.205, 0.205, 0.205], ["C", "16d", 0.5, 0.5, 0.5]]}}, "notes_on_the_results": {"notes": ["No lower state came from starting with parallel spins."]}, "run_times": {"relaxation_and_ground_state": ["The learned potential PET-MAD, first guess at the structure, which DFT may not use (28 atoms): 16 s on 4 vCPUs (AMD EPYC).", "r²SCAN single point, 2 runs (28 atoms): 28 s (4×4×4 k-mesh, light settings) and 57 s (16 k-points, spin-polarised) on 4 vCPUs (Intel Xeon).", "r²SCAN single point, 3 runs (28 atoms): from 5 s (5×5×5 k-mesh) to 10 s (4×4×4 k-mesh, spin-polarised, light settings) on 16 vCPUs (AMD EPYC), summing to 25 s.", "r²SCAN relaxation (28 atoms, 4×4×4 k-mesh, 5 steps): 13 s on 16 vCPUs (Intel Xeon).", "r²SCAN single point with band energies (28 atoms, 4×4×4 k-mesh, bands at 32 k-points): 10 s on 16 vCPUs (AMD EPYC).", "Together these used 20 vCPU-minutes."]}}